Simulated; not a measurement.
{"formula": "KBa2Ga2F11", "space_group": "I4/mmm", "property": "effective masses", "method": {"name": "r²SCAN without spin–orbit coupling or phonons, as the bare bands' conductivity masses, averaged over each edge's carriers at 300 K", "program": "The DFT code and BoltzTraP2 26.3.1", "known_error": "We have no test on bands as narrow as its holes', whose masses depend strongly on the functional, and whose real carriers often hop as small polarons, while in our tests the electrons' masses of 12 semiconductors were 8% off HSE06's."}, "notes": ["A carrier's mass is the harmonic mean over directions.", "The distance to the next band is the least at one k-point, among the states within 0.1 eV of the edge.", "Values are capped at 50 mₑ. A heavier mass is only rough, and the interpolation's noise can make it far too light.", "Coordinates of k are in the reciprocal axes of the conventional cell.", "The remaining notes are on the crystal's structure and ground state.", "The gap of a halide in r²SCAN is typically 25 to 35% too narrow, by our tests."], "structure": {"cell": {"a": 5.84, "c": 15.295}, "sites": [["K", "2a", 0, 0, 0], ["Ba", "4d", 0, 0.5, 0.25], ["Ga", "4e", 0, 0, 0.3785], ["F", "2b", 0, 0, 0.5], ["F", "4e", 0, 0, 0.2525], ["F", "16m", 0.228, 0.228, 0.3708]], "relaxed_in": "r²SCAN", "starting_structure": "a calculated one, made by putting other elements into a structure from the Materials Project or the Crystallography Open Database and relaxing it with the learned potential PET-OMat"}, "values": {"electron_mass_mₑ": 0.6, "electron_masses_by_direction_mₑ": {"in the ab plane": 0.61, "along c": 0.57}, "electron_density_of_states_mass_mₑ": 0.59, "effective_density_of_conduction_states_at_300_K_per_cm3": 1.1e+19, "conduction_bottom_at": "Γ", "distance_to_the_next_conduction_band_eV": 1.52, "hole_mass_mₑ": 13, "hole_masses_by_direction_mₑ": {"in the ab plane": 8.6, "along c": "over 50"}, "hole_density_of_states_mass_mₑ": 19, "effective_density_of_valence_states_at_300_K_per_cm3": 2e+21, "valence_top_at": "zone-boundary point k = (0, 0, 1)", "distance_to_the_next_valence_band_eV": 0.0}, "ground_state": {"method": "r²SCAN", "program": "dft", "energy_above_hull_meV_per_atom": 11, "magnetic_order": "none"}, "notes_on_the_results": {"notes": ["The valence band comes within 0.02 eV of its top at Γ too.", "Holes, whose edge lies at the zone-boundary point k = (0, 0, 1): 8.62 mₑ in the ab plane and 190 along c, with a harmonic mean of 12.6. Their band comes within 0.02 eV of that edge at Γ, where the gap counts as direct. Their density-of-states mass, with all bands and valleys, is 18.7 mₑ. At the edge's own wavevector, the next band lies 0.03 eV lower. Among the states within 0.1 eV of the edge, that vertical distance falls to zero."]}, "run_times": {"this_property": ["r²SCAN single point with band energies, 2 runs (16 atoms, 32 k-points): 7 s (bands at 1 k-point) and 31 s (bands at 27 k-points) on 4 vCPUs (Intel Xeon).", "r²SCAN single point with band energies, 4 runs (16 atoms, 32 k-points): from 10 s (bands at 151 k-points) to 60 s (bands at 320 k-points) on 16 vCPUs, summing to 94 s.", "BoltzTraP2, band interpolation and Boltzmann transport (16 atoms, 12 bands, 248 irreducible k-points): 6 s on 4 vCPUs (Intel Xeon).", "Together these used 28 vCPU-minutes."]}}